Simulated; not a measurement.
{"formula": "CaRhP", "space_group": "P2_1/c", "property": "band gap", "method": {"name": "HSE06, without phonons or spin–orbit coupling", "program": "dft", "known_error": "In our tests HSE06 closed several narrow gaps, of up to 0.3 eV, and an optical one of 0.75 eV. A zero can also be false where the real crystal has a lower symmetry."}, "caution": "The crystal's structure or ground state is in some doubt; see the notes after the results.", "structure": {"cell": {"a": 5.928, "b": 5.738, "c": 7.519, "beta": 115.9}, "sites": [["Ca", "4e", 0.1919, 0.1347, 0.3676], ["Rh", "4e", 0.3955, 0.5997, 0.3119], ["P", "4e", 0.2663, 0.6529, 0.5534]], "relaxed_in": "r²SCAN", "starting_structure": "a calculated one from the Open Quantum Materials Database"}, "values": {"band_gap_eV": 0.0}, "ground_state": {"method": "r²SCAN", "program": "dft", "energy_above_hull_meV_per_atom": 31, "band_gap_eV": 0.0, "magnetic_order": "none"}, "notes_on_the_results": {"notes": ["The remaining notes are on the crystal's structure and ground state.", "The crystal lies 31 meV per atom above another structure of this formula, one from OQMD in space group P2_13."]}, "run_times": {"this_property": ["HSE06 single point with band energies (12 atoms, 80 k-points, bands at 9 k-points): 53 s on 16 vCPUs (Intel Xeon)."]}}